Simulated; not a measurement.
{"formula": "YCuSi", "space_group": "P6_3/mmc", "property": "band gap", "method": {"name": "HSE06, without phonons or spin–orbit coupling", "program": "our DFT code", "known_error": "In our tests HSE06 closed several narrow gaps, of up to 0.3 eV, and an optical one of 0.75 eV. A zero can also be false where the real crystal has a lower symmetry."}, "structure": {"cell": {"a": 4.098, "c": 7.679}, "sites": [["Y", "2a", 0, 0, 0], ["Cu", "2c", "1/3", "2/3", 0.25], ["Si", "2d", "1/3", "2/3", 0.75]], "relaxed_in": "r²SCAN", "starting_structure": "a calculated one from the Open Quantum Materials Database"}, "values": {"band_gap_eV": 0.0}, "ground_state": {"method": "r²SCAN", "program": "our DFT code", "energy_above_hull_meV_per_atom": 0, "band_gap_eV": 0.0, "magnetic_order": "none"}, "notes_on_the_results": {"notes": ["The remaining notes are on the crystal's structure and ground state.", "The crystal's relaxation began in space group Pnma with 12 atoms in the primitive cell, and ended within 0.03 Å of the higher symmetry of space group P6_3/mmc.", "An estimate puts this formula's other structure higher. It rests on a stored DFT result in ABINIT's r²SCAN, shifted by a fit to the scale of our DFT code's r²SCAN. Only the shift depends on a structure that a learned potential relaxed."]}, "run_times": {"this_property": ["Our DFT code, HSE06 single point with band energies (6 atoms, 196 k-points, bands at 5 k-points): 10 s on 16 vCPUs (AMD EPYC)."]}}